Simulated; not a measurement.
{"formula": "NiRh7", "space_group": "Fm-3m", "property": "magnetic ground state among collinear orders", "method": {"name": "r²SCAN", "program": "dft", "known_error": "On metals of V to Ni other than oxides and halides in our tests, it told rightly whether a magnet has a net moment or is an antiferromagnet in 82 of 96, made strong magnets' net moments 14% too large on average, and gave moments to 13 of 22 that have no magnetic order. Its competing phases and elements may have used any of our builds. Put on one zero, their energies agreed within 0.13 meV per atom in nine of ten, but about one magnetic run in fifty ended in another state."}, "notes": ["The moments are spins alone, and a site's is that within a sphere whose radius is about 0.4 of its atom's shortest bond.", "A label such as Rh1 counts that element's sites, in the structure's order.", "Moments that are too large can reverse the polarisation's sign, as they do in iron.", "In our tests r²SCAN made most magnetic metals' net moments too large, a few by over half. A weak moment can be several times too large, and even a large one may not be real."], "caution": "Some of these results are doubtful; see the notes after them.", "values": {"magnetic_order": "ferromagnetic", "kind_of_order_is_decided_in_this_method": true, "net_moment_μB_per_formula_unit": 3.2, "magnetisation_T": 0.35, "site_moments_μB": {"Ni": 1.15, "Rh1": 0.16, "Rh2": 0.34}, "spin_polarisation_at_fermi_level_percent": -10, "list_of_orders": [{"order": "parallel spins", "energy_meV_per_magnetic_atom": 0}, {"order": "spins opposed in 1/4 of the Ni–Ni pairs at 5.34 Å", "energy_meV_per_magnetic_atom": 68}, {"order": "spins opposed in half of the Ni–Ni pairs at 5.34 Å", "energy_meV_per_magnetic_atom": 131}, {"order": "spins opposed in 2/3 of the Ni–Ni pairs at 5.34 Å", "energy_meV_per_magnetic_atom": 136}]}, "structure": {"cell": {"a": 7.553}, "sites": [["Ni", "4a", 0, 0, 0], ["Rh", "4b", 0.5, 0.5, 0.5], ["Rh", "24d", 0, 0.25, 0.25]], "relaxed_in": "r²SCAN", "starting_structure": "a calculated one from the Alexandria database"}, "ground_state": {"method": "r²SCAN", "program": "dft", "energy_above_hull_meV_per_atom": 18}, "notes_on_the_results": {"notes": ["By their coarse meshes of k-points, the list's energies can be several meV off.", "The polarisation is averaged over about 0.1 eV, and is negative since it favours the minority spin.", "This is the lowest state found from six collinear starts. The list's distances and energies, per Ni, are from rougher runs with fewer k-points, on the structure relaxed from parallel spins. With the two compared states relaxed and with the full k-points, the best other state of short period (spins opposed in half of the pairs at 5.34 Å) lies 107 meV per Ni higher. An order that turns over less often, as with two layers up and two down, or unevenly, as with one spin in four, lies closer to parallel spins, at +68 meV per Ni in the rougher runs, but isn't counted as the best other state. The list leaves out the state without moments, which lies at +249."]}}